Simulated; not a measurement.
{"material": "amorphous B₄₉H₂₈C₂₃ at 1.775 g/cm³", "family": "covalent amorphous films", "design": {"base": "B", "second": "C", "second_percent": 23, "third": "H", "third_percent": 28, "fourth": null, "fourth_percent": 0, "packing": 77}, "nominal_atomic_percent": {"B": 49.0, "C": 23.0, "H": 28.0}, "method": "One cell of this glass, which learned potentials quenched from the melt and DFT then relaxed. One cell's values scatter about the glass's. Springs hindered gas molecules from forming while it was hot, and where there is Si they also hinder any O from bonding to C or H. The density is an input. So fast a quench leaves far more dangling bonds than a real film has, and the composition may really crystallise or unmix. VASP then calculated the cells in r²SCAN+rVV10 at one k-point, without spin. A cell counts as relaxed if no force is over 0.15 eV/Å. A learned potential proposes how the ions follow a strain or a field, and directions in which it slides are pinned. That can leave one cell's modulus a fifth too high. The moduli are Voigt's averages, an upper bound. Neighbours are counted within 0.4 Å of the sum of their covalent radii but not across four-membered rings, and their means are over the atoms other than hydrogen. The mean bond length averages each kind of bond's median, and leaves out bonds to hydrogen. The formation energy is from the elements' crystals and molecules, whose runs had their own cutoff and k-meshes, with no correction. The electrons' responses are plain r²SCAN's. The spectrum is of independent electrons on a finer mesh, with the empty bands raised by HSE06's shift. The index is at 633 nm, from ε∞ in a finite field, with that spectrum's dispersion. A defect's absorption can pull a cell's index below √ε∞.", "check_against_measurements": {"summary": "Against measurements on deposited films, at their measured densities, this method's mean error, and its root-mean-square error in a change, were: Young's modulus 15% high and 31% (9 cases, and 4 with no value); index 31% high and 76% (10 cases, and 7 with no value); dielectric constant κ 4% low and 23% (13 cases, and 1 with no value). Over amorphous materials of all sorts, they were 1% high and 2% for 50 bond lengths, and 1% high and 13% for 53 coordination numbers. The index did no better than predicting no change. No formation energy or thermal conductivity was compared.", "properties": {"Young's modulus": {"bar": "missed, with an error in a change of 31%, against a bar of 22% and 143% for predicting no change", "least_change_taken_as_resolved": "37%"}, "dielectric constant κ": {"bar": "missed, with an error in a change of 23%, against a bar of 15% and 40% for predicting no change", "least_change_taken_as_resolved": "27%"}, "mean bond length": {"bar": "missed, with an error in a change of 2.7% among films, against a bar of 2% and 22% for predicting no change", "least_change_taken_as_resolved": "4%"}, "mean coordination number": {"bar": "missed, with an error in a change of 13% (15% among films), against a bar of 10% and 69% for predicting no change", "least_change_taken_as_resolved": "17%"}}, "failed": {"refractive index": "an error in a change of 76%, against a bar of 3.5% and 18% for predicting no change"}}, "atoms_in_the_cell": {"B": 61, "C": 29, "H": 35}, "density_g_per_cm3": 1.775, "mean_coordination": 4.833, "mean_bond_length_angstrom": 1.702, "formation_energy_ev_per_atom": 0.083, "pressure_gpa": 0.358, "hse06_gap_between_levels_at_gamma_ev": 0.712, "failures": ["It gave no elastic constants. The learned potential, which proposes the ions' moves, kept sliding into other minima.", "It gave no response to a field. Its ε∞ was very uneven or far too large, as a level in the gap can make it, and is left out."], "structure_from_the_learned_potential": {"cubic_cell_side_angstrom": 9.919, "positions_angstrom": {"B": [[0.426, 9.524, 5.42], [0.535, 5.809, 0.677], [8.844, 2.36, 6.093], [1.705, 7.937, 1.098], [9.184, 8.417, 6.261], [8.399, 7.332, 0.219], [0.254, 8.837, 1.114], [3.579, 4.169, 1.837], [8.118, 2.21, 7.749], [9.678, 4.06, 6.401], [1.112, 9.07, 8.365], [0.723, 2.73, 6.005], [9.729, 5.72, 3.949], [9.196, 1.767, 9.1], [4.1, 6.526, 9.589], [2.672, 0.035, 2.351], [1.053, 3.583, 7.628], [1.163, 8.214, 6.53], [6.319, 1.524, 0.587], [8.115, 3.759, 7.12], [0.107, 3.515, 9.322], [9.409, 4.581, 8.021], [0.254, 1.072, 6.299], [3.159, 3.839, 9.022], [1.494, 5.728, 4.612], [2.583, 8.492, 7.679], [6.586, 9.13, 6.82], [3.632, 8.949, 0.115], [8.336, 3.468, 8.846], [9.381, 7.365, 3.554], [4.911, 3.774, 9.227], [7.847, 9.642, 0.522], [1.046, 6.731, 3.253], [5.296, 9.331, 9.114], [2.184, 7.396, 4.541], [3.823, 1.699, 0.846], [9.053, 8.684, 4.517], [8.805, 6.895, 5.228], [0.858, 8.573, 3.68], [6.031, 7.238, 1.224], [2.355, 8.066, 9.296], [4.601, 6.889, 7.831], [3.065, 9.906, 4.842], [0.111, 5.52, 5.622], [5.885, 7.232, 8.83], [9.844, 6.858, 6.742], [2.464, 2.419, 9.866], [5.015, 9.245, 0.951], [1.523, 1.822, 7.221], [1.516, 6.39, 6.252], [3.907, 4.9, 0.271], [1.071, 2.121, 8.887], [5.155, 3.95, 1.046], [0.113, 3.79, 2.175], [4.078, 8.842, 7.1], [4.049, 2.243, 9.094], [2.287, 3.997, 0.682], [0.509, 0.717, 8.048], [2.114, 2.107, 2.859], [8.75, 0.76, 7.339], [8.138, 7.817, 2.511]], "C": [[0.601, 2.445, 2.86], [1.283, 6.655, 1.734], [9.755, 6.801, 9.482], [8.652, 8.505, 1.224], [8.676, 1.066, 0.498], [8.104, 9.211, 7.172], [9.359, 6.186, 8.122], [2.3, 5.837, 7.526], [5.188, 2.498, 0.324], [3.732, 0.167, 1.238], [2.838, 2.716, 1.586], [6.311, 9.89, 0.22], [6.927, 6.829, 9.884], [4.533, 7.564, 0.936], [0.656, 4.271, 0.713], [0.74, 8.097, 9.592], [3.011, 0.98, 3.626], [5.505, 8.445, 7.852], [1.819, 8.905, 5.065], [4.988, 6.0, 6.57], [2.294, 4.516, 7.902], [4.37, 9.545, 5.724], [1.349, 9.179, 2.204], [5.718, 9.74, 5.623], [5.461, 3.261, 4.538], [8.992, 4.639, 3.027], [7.656, 1.842, 1.364], [3.021, 6.899, 8.318], [6.648, 7.361, 2.649]], "H": [[4.26, 1.451, 8.221], [9.599, 0.875, 1.04], [2.255, 4.841, 4.429], [5.954, 4.231, 4.517], [6.062, 6.002, 6.402], [4.03, 1.346, 3.482], [5.805, 2.7, 5.407], [8.199, 8.777, 8.178], [3.537, 4.725, 2.876], [6.916, 5.724, 9.889], [6.575, 6.391, 3.156], [4.526, 6.394, 5.663], [0.332, 1.685, 2.112], [3.326, 7.331, 4.188], [8.399, 3.979, 3.664], [7.546, 3.815, 9.645], [8.274, 6.317, 8.021], [5.676, 4.132, 8.41], [8.168, 2.187, 5.129], [2.661, 1.583, 6.981], [4.668, 4.968, 6.676], [7.657, 6.583, 5.326], [7.165, 4.302, 6.685], [8.292, 5.17, 2.378], [6.114, 4.363, 1.615], [0.033, 2.178, 3.743], [1.413, 3.007, 5.093], [7.587, 1.375, 2.359], [8.152, 9.392, 4.157], [6.069, 8.05, 3.273], [5.709, 2.729, 3.618], [3.922, 7.331, 1.816], [6.163, 0.359, 4.786], [4.383, 3.4, 4.589], [7.902, 2.89, 1.512]]}}, "structure_relaxed_by_dft": {"cubic_cell_side_angstrom": 9.919, "positions_angstrom": {"B": [[0.477, 9.538, 5.472], [0.449, 5.847, 0.658], [8.844, 2.368, 6.086], [1.712, 7.899, 1.086], [9.187, 8.442, 6.237], [8.373, 7.374, 0.206], [0.244, 8.871, 1.098], [3.433, 4.441, 1.829], [8.103, 2.232, 7.73], [9.688, 4.054, 6.399], [1.077, 9.082, 8.395], [0.74, 2.744, 6.0], [9.75, 5.689, 3.973], [9.189, 1.782, 9.095], [4.145, 6.558, 9.567], [2.67, 0.04, 2.266], [1.092, 3.588, 7.594], [1.147, 8.208, 6.568], [6.354, 1.527, 0.554], [8.098, 3.8, 7.139], [0.118, 3.532, 9.282], [9.352, 4.613, 8.028], [0.262, 1.078, 6.311], [3.182, 3.903, 9.005], [1.503, 5.715, 4.625], [2.585, 8.487, 7.701], [6.581, 9.098, 6.766], [3.657, 9.072, 9.886], [8.326, 3.5, 8.828], [9.395, 7.36, 3.519], [4.916, 3.792, 9.312], [7.848, 9.669, 0.527], [1.048, 6.686, 3.255], [5.323, 9.34, 9.088], [2.192, 7.398, 4.51], [3.852, 1.702, 0.718], [9.08, 8.662, 4.521], [8.818, 6.901, 5.232], [0.882, 8.514, 3.625], [6.048, 7.201, 1.232], [2.368, 8.042, 9.336], [4.609, 6.935, 7.797], [3.076, 9.903, 4.801], [0.079, 5.505, 5.618], [5.895, 7.229, 8.811], [9.857, 6.864, 6.749], [2.493, 2.47, 9.833], [5.012, 9.282, 0.897], [1.543, 1.797, 7.206], [1.516, 6.41, 6.262], [3.855, 4.981, 0.281], [1.087, 2.154, 8.899], [4.782, 3.529, 1.309], [0.182, 3.801, 2.147], [4.061, 8.888, 7.071], [4.017, 2.306, 8.977], [2.253, 4.059, 0.599], [0.507, 0.723, 8.06], [2.245, 2.138, 2.836], [8.725, 0.807, 7.348], [8.158, 7.782, 2.47]], "C": [[0.726, 2.446, 2.742], [1.226, 6.616, 1.747], [9.707, 6.828, 9.482], [8.644, 8.533, 1.211], [8.672, 1.092, 0.514], [8.098, 9.229, 7.147], [9.327, 6.223, 8.119], [2.318, 5.857, 7.512], [5.193, 2.44, 0.204], [3.706, 0.216, 1.162], [2.982, 2.891, 1.612], [6.335, 9.915, 0.206], [6.93, 6.818, 9.874], [4.582, 7.638, 0.899], [0.667, 4.313, 0.678], [0.73, 8.114, 9.623], [3.063, 0.967, 3.574], [5.516, 8.473, 7.822], [1.829, 8.912, 5.024], [4.999, 6.036, 6.555], [2.324, 4.542, 7.862], [4.366, 9.546, 5.697], [1.367, 9.133, 2.176], [5.729, 9.639, 5.531], [5.361, 3.2, 4.864], [9.049, 4.604, 3.012], [7.641, 1.879, 1.375], [3.037, 6.921, 8.319], [6.674, 7.252, 2.65]], "H": [[4.259, 1.577, 8.069], [9.591, 0.905, 1.09], [2.261, 4.819, 4.463], [5.95, 4.108, 4.732], [6.069, 6.066, 6.341], [4.113, 1.249, 3.414], [5.439, 2.866, 5.899], [8.188, 8.797, 8.162], [3.407, 4.981, 2.875], [6.974, 5.714, 9.827], [6.702, 6.258, 3.122], [4.477, 6.373, 5.651], [0.605, 1.784, 1.864], [3.33, 7.344, 4.125], [8.45, 3.919, 3.624], [7.566, 3.761, 9.693], [8.246, 6.404, 7.985], [5.771, 4.295, 8.677], [8.178, 2.216, 5.108], [2.657, 1.484, 6.935], [4.716, 4.999, 6.721], [7.662, 6.618, 5.333], [7.162, 4.332, 6.647], [8.356, 5.137, 2.343], [5.55, 3.609, 2.214], [0.107, 2.022, 3.537], [1.417, 2.95, 5.053], [7.574, 1.414, 2.375], [8.221, 9.424, 4.16], [6.087, 7.871, 3.345], [5.751, 2.423, 4.208], [3.891, 7.47, 1.736], [6.172, 0.16, 4.633], [4.316, 3.401, 4.625], [7.868, 2.934, 1.526]]}}, "run_times": ["melt and quenches on learned NEPs in LAMMPS, and an anneal on PET-MAD-S 1.6, 6 runs (122 to 125 atoms): 5,010 to 6,117 s each on 4 vCPUs (AMD EPYC, Intel Xeon).", "r²SCAN+rVV10 relaxation in VASP, 6 runs (122 to 125 atoms): 322 to 1,045 s each on 16 vCPUs (AMD EPYC, Intel Xeon).", "r²SCAN response to a field in VASP, 3 runs (122 to 125 atoms): 443 to 796 s each on 16 vCPUs (AMD EPYC).", "r²SCAN+rVV10 force constants in VASP, with no result, 2 runs: 301 to 605 s each on 16 vCPUs (AMD EPYC, Intel Xeon).", "r²SCAN+rVV10 elastic constants in VASP, with no result, 2 runs: 299 to 592 s each on 16 vCPUs (AMD EPYC).", "HSE06 levels in VASP, 4 runs (122 to 125 atoms): 62 to 99 s each on 16 vCPUs (AMD EPYC, Intel Xeon).", "r²SCAN optical spectrum in VASP, 4 runs (122 to 125 atoms): 214 to 327 s each on 16 vCPUs (AMD EPYC, Intel Xeon).", "r²SCAN+rVV10 force constants in VASP (122 atoms): 728 s on 16 vCPUs (AMD EPYC).", "r²SCAN+rVV10 elastic constants in VASP, 4 runs (122 to 125 atoms): 736 to 1,736 s each on 16 vCPUs (AMD EPYC, Intel Xeon).", "r²SCAN response to a field in VASP, with no result: 72 s on 16 vCPUs (AMD EPYC)."]}